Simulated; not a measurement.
{"formula": "NdOs2B2", "space_group": "Fddd", "property": "Mössbauer parameters", "of": {"nucleus": "189Os"}, "method": {"name": "r²SCAN", "program": "our DFT code", "known_error": "These runs use's own PAW data, which differ from the ground state's."}, "notes": ["The parameters are for atoms at rest. Velocities are for the γ ray of 36.2 keV. The coupling is eQVzz, for the ground level's tabulated quadrupole moment Q of +860 mb (Stone, IAEA, INDC(NDS)-0833, 2021).", "The isomer shift is against a source of ¹⁸⁹Ir, from the density at the nucleus by a straight line that is fitted to the measured shifts of 5 sites. So few sites, none of them in an alloy, make the known error itself unsure, and three of them are complex ions, which we calculated in salts of our own choice. We haven't compared this nucleus's calculated couplings with measured ones. Any hyperfine field from the 4f moments of Nd is left out.", "Spin–orbit coupling is left out, which can move the gradients at and beside Os. In our tests it moved some heavy elements' by next to nothing, and Bi's in Bi₂Se₃ by over half.", "The remaining notes are on the crystal's structure and ground state.", "Nd is calculated as trivalent, with its 4f electrons held in the core, so their moment and levels are left out. Its PAW file is pslibrary's, regenerated with an added f projector that was set by agreement with VASP.", "The ground state's values with spin–orbit coupling are our DFT code's without it, plus the changes that VASP finds in r²SCAN, since our DFT code can't add it with our PAW files that hold 4f electrons in the core."], "structure": {"origin_choice": 2, "cell": {"a": 6.608, "b": 9.118, "c": 10.009}, "sites": [["Nd", "8a", 0.125, 0.125, 0.125], ["Os", "16g", 0.125, 0.125, 0.4882], ["B", "16f", 0.125, 0.4399, 0.125]], "relaxed_in": "r²SCAN", "starting_structure": "a calculated one from the Materials Project"}, "values": {"sites": {"Os": {"isomer_shift_mm_per_s": -0.88, "quadrupole_coupling_mm_per_s": 24.26, "Vzz_1e21_V_per_m2": 34.1, "asymmetry": 0.53, "Vzz_axis": "at 64° to its shortest bond (to B)"}}}, "ground_state": {"method": "r²SCAN", "program": "our DFT code", "energy_above_hull_meV_per_atom": 0, "magnetic_order_without_4f_moments": "none"}, "notes_on_the_results": {"notes": ["By Löwdin's projections in our DFT code, Os's d orbitals hold 6.94 electrons, and dxy + dx²−y² − (dxz + dyz)/2 − dz² is −0.21, with z along the axis of Vzz. These counts move charge from anions to cations, so they compare only between sites with like neighbours, and to about 0.03 electron. A positive imbalance makes Vzz more positive, but uneven p orbitals, which aren't counted, often outweigh it."]}, "run_times": {"this_property": ["Our DFT code, r²SCAN single point with electric field gradients (10 atoms, 2,592 k-points): 2.5 min on 4 vCPUs (Intel Xeon).", "Our DFT code, r²SCAN single point with electric field gradients on a coarser k-mesh as a check (10 atoms, 1,372 k-points): 37 s on 4 vCPUs (Intel Xeon).", "Our DFT code, r²SCAN single point (10 atoms, 576 k-points): 24 s on 4 vCPUs (AMD EPYC).", "Together these used 14 vCPU-minutes."]}}